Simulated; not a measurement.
{"formula": "Ta3Au", "space_group": "Pm-3n", "property": "core-level shift in X-ray photoemission", "of": {"line": "Au 4f", "reference": "gold, in space group 225"}, "method": {"name": "r²SCAN without spin–orbit coupling, with a core electron lifted to the Fermi level on one atom in a supercell of 32 atoms, and the valence electrons relaxed (ΔSCF). Our own script subtracts the reference crystal's result", "program": "VASP 6.6.1", "known_error": "Our only tests on magnets were ten lines of Fe, Co, Ni, NiO, Co₃Sn₂S₂, CuBi₂O₄ and VN (to which r²SCAN gives moments), of which divalent Cu's lay 1.5 eV below the measured one, and the others from 0.7 below to 0.4 above, while in ionic oxides without moments most lines were about 1 eV too high."}, "notes": ["A positive shift is a higher binding energy than the reference's. The initial-state part is from the level's depth in the ground state, and the screening part is positive where the hole is screened less well than in the reference. Satellites, vibrations and surfaces are left out.", "The level's depth is from the crystal's own cell, and the screening part from two runs of the supercell with the same settings, with the hole and without. There the hole's atom is a species of its own, and the others may have softer PAW files.", "The reference was calculated at its measured structure."], "caution": "The crystal's structure or ground state is in some doubt; see the notes after the results.", "values": {"binding_energy_from_the_fermi_level_eV": 85.18, "binding_energy_shift_eV": 1.18, "initial_state_part_eV": 1.58, "screening_part_eV": -0.4, "counted_from": "the Fermi level", "reference_counted_from": "the Fermi level"}, "structure": {"cell": {"a": 5.21}, "sites": [["Ta", "6c", 0.25, 0, 0.5], ["Au", "2a", 0, 0, 0]], "relaxed_in": "r²SCAN", "starting_structure": "a measured one from the Crystallography Open Database"}, "ground_state": {"method": "r²SCAN", "program": "our DFT code", "energy_above_hull_meV_per_atom": 55, "magnetic_order": "ferromagnetic", "kind_of_order_is_decided_in_this_method": false}, "notes_on_the_results": {"notes": ["The spins were started in the crystal's ferromagnetic order. The reference, gold, is calculated with no moments allowed, so any shift includes what the moments themselves do.", "The remaining notes are on the crystal's structure and ground state.", "The magnetic order is undecided, since the lowest states are too close to rank with confidence. DFT often gives a metal weak moments that the real one lacks, so this one's may not be real."]}, "run_times": {"this_property": ["VASP, r²SCAN ground state with its core levels, 2 runs: 14 s (1 atom, 23×23×23 k-mesh) and 1.9 min (8 atoms, 686 k-points, spin-polarised) on 16 vCPUs (AMD EPYC).", "VASP, r²SCAN ΔSCF core-level binding energy from a ground state and a core-hole run, 2 runs (4×4×4 k-mesh): 2.1 min (27 atoms) and 9.7 min (32 atoms, spin-polarised) on 16 vCPUs (AMD EPYC).", "Together these used 3.7 vCPU-hours.", "Its runs, timed or not, include those on its reference."]}}